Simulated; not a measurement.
{"formula": "C2H6Cl4STe", "space_group": "P2_1/c", "property": "electric field gradients and quadrupole couplings", "method": {"name": "r²SCAN+rVV10", "program": "dft", "known_error": "In our tests on 74 crystals, 83 quadrupole couplings of various elements lay typically 10% from the measured ones, and within 25% four times in five, though small ones can be far off."}, "notes": ["The gradients are for atoms at rest. Vzz is the tensor's principal value of largest size. A coupling is the size of eQVzz/h, for the isotope's tabulated quadrupole moment Q (Stone, IAEA, INDC(NDS)-0833, 2021). A site's number counts its element's sites in the structure's order.", "Spin–orbit coupling is left out, which can move the gradients at and beside Te. In our tests it moved some heavy elements' by next to nothing, and Bi's in Bi₂Se₃ by over half.", "Our tests had no ²H. Where water or a CH₃, NH₃ or NH₄ group turns, a measured coupling is an average, and can be far smaller.", "The remaining notes are on the crystal's structure and ground state.", "In a crystal of molecules, the gap in r²SCAN+rVV10 was typically 35 to 45% narrower than by G₀W₀ in our tests.", "With spin–orbit coupling a gap in r²SCAN+rVV10 is usually too narrow, so it needn't be nearer the real one than the gap without."], "caution": "Some of these results are doubtful; see the notes after them.", "values": {"sites": {"C1": {"Vzz_1e21_V_per_m2": 3.15, "asymmetry": 0.03}, "C2": {"Vzz_1e21_V_per_m2": 3.22, "asymmetry": 0.09}, "H1": {"Vzz_1e21_V_per_m2": 2.77, "asymmetry": 0.04, "isotope": "2H", "quadrupole_coupling_size_MHz": 0.191, "highest_NQR_line_MHz": 0.145}, "H2": {"Vzz_1e21_V_per_m2": 2.74, "asymmetry": 0.04, "isotope": "2H", "quadrupole_coupling_size_MHz": 0.19, "highest_NQR_line_MHz": 0.144}, "H3": {"Vzz_1e21_V_per_m2": 2.72, "asymmetry": 0.05, "isotope": "2H", "quadrupole_coupling_size_MHz": 0.188, "highest_NQR_line_MHz": 0.144}, "H4": {"Vzz_1e21_V_per_m2": 2.77, "asymmetry": 0.05, "isotope": "2H", "quadrupole_coupling_size_MHz": 0.191, "highest_NQR_line_MHz": 0.146}, "H5": {"Vzz_1e21_V_per_m2": 2.75, "asymmetry": 0.05, "isotope": "2H", "quadrupole_coupling_size_MHz": 0.19, "highest_NQR_line_MHz": 0.145}, "H6": {"Vzz_1e21_V_per_m2": 2.76, "asymmetry": 0.05, "isotope": "2H", "quadrupole_coupling_size_MHz": 0.19, "highest_NQR_line_MHz": 0.145}, "Te": {"Vzz_1e21_V_per_m2": 11.6, "asymmetry": 0.55}, "S": {"Vzz_1e21_V_per_m2": -15.8, "asymmetry": 0.83, "isotope": "33S", "quadrupole_coupling_size_MHz": 26.4, "highest_NQR_line_MHz": 14.7}, "Cl1": {"Vzz_1e21_V_per_m2": 20.9, "asymmetry": 0.02, "Vzz_axis": "towards a neighbouring Te", "isotope": "35Cl", "quadrupole_coupling_size_MHz": 41.3, "highest_NQR_line_MHz": 20.6}, "Cl2": {"Vzz_1e21_V_per_m2": 24.9, "asymmetry": 0.04, "Vzz_axis": "towards a neighbouring Te", "isotope": "35Cl", "quadrupole_coupling_size_MHz": 49.2, "highest_NQR_line_MHz": 24.6}, "Cl3": {"Vzz_1e21_V_per_m2": -8.34, "asymmetry": 0.29, "Vzz_axis": "at 89° to its shortest bond (to Te)", "isotope": "35Cl", "quadrupole_coupling_size_MHz": 16.5, "highest_NQR_line_MHz": 8.35}, "Cl4": {"Vzz_1e21_V_per_m2": 24.8, "asymmetry": 0.06, "Vzz_axis": "towards a neighbouring Te", "isotope": "35Cl", "quadrupole_coupling_size_MHz": 48.9, "highest_NQR_line_MHz": 24.5}}}, "structure": {"cell": {"a": 7.213, "b": 12.94, "c": 10.796, "beta": 115.56}, "sites": [["C", "4e", 0.1175, 0.1825, 0.0275], ["C", "4e", 0.1646, 0.1408, 0.2916], ["H", "4e", 0.0242, 0.7226, 0.4893], ["H", "4e", 0.0131, 0.1729, 0.2683], ["H", "4e", 0.1061, 0.1506, 0.931], ["H", "4e", 0.2048, 0.0832, 0.3727], ["H", "4e", 0.2485, 0.2345, 0.0727], ["H", "4e", 0.2803, 0.2014, 0.3206], ["Te", "4e", 0.459, 0.5014, 0.2961], ["S", "4e", 0.1445, 0.0752, 0.1395], ["Cl", "4e", 0.1163, 0.0801, 0.7027], ["Cl", "4e", 0.3308, 0.6341, 0.1279], ["Cl", "4e", 0.3904, 0.6357, 0.4781], ["Cl", "4e", 0.44, 0.6121, 0.8387]], "relaxed_in": "r²SCAN+rVV10", "starting_structure": "a measured one from the Crystallography Open Database"}, "ground_state": {"method": "r²SCAN+rVV10", "program": "dft", "energy_above_hull_meV_per_atom": 0, "magnetic_order": "none"}, "notes_on_the_results": {"notes": ["By Löwdin's projections, Cl1's p orbital along the axis of Vzz holds 1.55 electrons, and the two across it 1.94 each on average; Cl2's p orbital along the axis of Vzz holds 1.48 electrons, and the two across it 1.93 each on average; Cl4's p orbital along the axis of Vzz holds 1.49 electrons, and the two across it 1.94 each on average. These counts move charge from anions to cations, so they compare only between sites with like neighbours, and to about 0.03 electron. In our tests such counts followed large changes of a gradient, but not always those of about 10%.", "Where the asymmetry is near 1, Vzz's sign and axis say little."]}, "run_times": {"this_property": ["r²SCAN+rVV10 single point with electric field gradients (56 atoms, 40 k-points): 25 s on 16 vCPUs (Intel Xeon).", "r²SCAN+rVV10 single point (56 atoms, 40 k-points): 28 s on 16 vCPUs (Intel Xeon).", "Together these used 14 vCPU-minutes."]}}